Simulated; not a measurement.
{"material": "Yb₃Ge₅ on 4H-SiC(000-1)", "family": "contacts to silicon carbide", "design": {"semiconductor": "4H-SiC", "face": "(000-1)", "contact": "Yb3Ge5"}, "name": "Yb₃Ge₅ on 4H-SiC(000-1)", "semiconductor": "4H-SiC", "semiconductor_face": "(000-1)", "contact": "Yb3Ge5", "contact_structure": "AlB₂ type with ordered vacancies", "contact_space_group": "P-62m", "spin": "none, so any magnetic order is left out", "terminating_element": null, "segregated_element": null, "method": "Periodic cells of alternating semiconductor and contact, each with two interfaces and its own orientation of the contact, which takes the strain. The learned potential PET-MAD chose each cell's endings and arrangement. Our DFT code then relaxed all but the semiconductor's middle in r²SCAN (PAW, 480 eV). A barrier joins r²SCAN's Fermi level to the bulk's HSE06 band edges through the electrostatic potential in that middle, with spin–orbit coupling in the valence edge. It is the named face's, and the interface energy is the mean of that face's and the opposite one's. The interface energy is against the bulk semiconductor and the strained contact, whose strain energy is the learned potential's, at the chemical potentials given, which are in the middle of any range that is left free, and against the pure element for any added atoms. That with no reservoir has each cell at the potentials that favour it least, of those that the two crystals allow. A relaxation has settled once its forces are under 0.12 eV/Å and the next step promises under 0.03 eV, or once they are under 0.35 eV/Å and two steps have gained under 0.03 eV.", "check_against_measurements": {"summary": "This method failed its comparison with measurements on such contacts. Against 8 published barriers of cleanly laid or reacted contacts on bare 6H-SiC, it was 0.39 eV off (root mean square), and 0.18 eV too high on average. Seven more, on oxygen-covered 3C-SiC, were 0.71 eV too low. Over all 15, the difference between two contacts was 0.51 eV off, which is worse than the 0.41 eV of predicting none, and had the right sign in only 12 of 23 pairs that differ by 0.2 eV or more. Most compounds, and interface energies, are unchecked. The calculated gaps are 0.11 to 0.14 eV under the measured ones in Hara's thesis (Kyoto University). So these values are this method's, and aren't known to be a real contact's.", "properties": {}}, "notes": ["on this polar face the barrier is rough, as the potential's slope in the semiconductor's middle is followed in a straight line to the face", "every interface is clean and at 0 K; the search lets the outer 3 to 4 Å of each crystal mix, which for a reactive metal can take up most or all of the contact, as that may be only 11 Å thick", "the search is short and can miss the lowest arrangement, and the barriers have no image lowering or band bending", "the k-mesh is shifted to leave out the zone's centre, so states at a band's very edge aren't sampled; a negative barrier means that the Fermi level lies in the band, and its size is rough", "VASP supplied the band edges' small steps from the k-mesh to the true extrema, and the spin–orbit shift", "the search could add or remove outer atoms, so the element that meets the contact needn't be the one that usually ends this face"], "caution": "Some of these results are doubtful; see the notes after them.", "electron_barrier_eV": 2.59, "hole_barrier_eV": 0.54, "hse06_band_gap_eV": 3.14, "interface_energy_J_per_m2": 1.97, "interface_energy_with_no_reservoir_J_per_m2": 2.13, "values_are": "means over the cells", "cells_without_a_result": 0, "barrier_standard_error_eV": 0.19, "barrier_standard_error_is": "from the 0.27 eV by which such a contact's cells usually scatter", "chemical_potentials_against_the_elements_eV": {"Si": -0.36, "C": -0.36, "Yb": -0.88, "Ge": -0.53}, "cells": [{"contact_face": "(10-10)", "contact_strains_percent": [2.6, -2.7], "area_angstrom2": 57.4, "formula": "C63Ge29Si64Yb18", "electron_barrier_eV": 2.52, "hole_barrier_eV": 0.62, "interface_energy_J_per_m2": 2.04, "rough_electron_barrier_at_the_opposite_face_eV": 1.53, "k_mesh": [4, 4, 1], "largest_force_eV_per_angstrom": 0.198, "relaxation_settled": false, "thickest_mixed_layer_angstrom": 0.0, "contact_atoms": 47, "contact_atoms_over_3.6_angstrom_from_the_semiconductors": 36, "structure_from_the_learned_potential": {"lattice_angstrom": [[6.152, 5.327, 0.0], [-7.689, 2.664, 0.0], [-1.008, 2.983, 42.893]], "species": ["Ge", "Ge", "Yb", "Ge", "Yb", "Ge", "Yb", "Yb", "Ge", "Ge", "Ge", "Ge", "Si", "Si", "Si", "Si", "Si", "Si", "Si", "Si", "C", "C", "C", "C", "C", "C", "C", "Si", "Si", "Si", "Si", "Si", "Si", "Si", "C", "C", "C", "C", "C", "C", "C", "Si", "Si", "Si", "Si", "Si", "Si", "Si", "C", "C", "C", "C", "C", "C", "C", "Si", "Si", "Si", "Si", "Si", "Si", "Si", "C", "C", "C", "C", "C", "C", "C", "Si", "Si", "Si", "Si", "Si", "Si", "Si", "C", "C", "C", "C", "C", "C", "C", "Si", "Si", "Si", "Si", "Si", "Si", "Si", "C", "C", "C", "C", "C", "C", "C", "Si", "Si", "Si", "Si", "Si", "Si", "Si", "C", "C", "C", "C", "C", "C", "C", "Si", "Si", "Si", "Si", "Si", "Si", "Si", "C", "C", "C", "C", "C", "C", "C", "Si", "Si", "Si", "Si", "Si", "Si", "Si", "C", "C", "C", "C", "C", "C", "C", "Ge", "Yb", "Yb", "Yb", "Ge", "Ge", "Ge", "Ge", "Yb", "Yb", "Yb", "Ge", "Ge", "Ge", "Ge", "Yb", "Yb", "Ge", "Ge", "Ge", "Ge", "Ge", "Ge", "Yb", "Yb", "Yb", "Yb", "Ge", "Ge", "Ge", "Ge", "Yb", "Yb", "Ge", "Ge"], "cartesian_positions_angstrom": [[3.861, 4.961, -17.487], [-4.91, 4.381, -15.694], [-7.563, 2.808, -15.663], [-0.307, 5.246, -15.397], [2.304, 6.721, -15.402], [-1.229, 2.933, -15.276], [-2.854, 5.183, -13.673], [1.151, 3.071, -13.434], [0.018, 6.131, -12.904], [-2.101, 2.302, -12.799], [3.535, 5.164, -12.842], [-4.729, 2.933, -12.746], [6.071, 5.382, -12.686], [-3.065, 5.322, -10.455], [-0.002, 5.362, -10.433], [3.114, 5.304, -10.421], [-1.575, 2.65, -10.382], [-4.623, 2.689, -10.351], [1.556, 2.655, -10.407], [0.003, 0.024, -10.361], [-0.019, 3.566, -9.843], [1.556, 6.208, -9.811], [-3.077, 3.559, -9.746], [-1.532, 6.218, -9.774], [3.089, 3.545, -9.762], [-1.54, 0.894, -9.735], [-6.155, 3.565, -9.72], [1.54, 6.212, -7.888], [-0.005, 3.559, -7.9], [-1.535, 6.215, -7.879], [-3.076, 3.556, -7.86], [3.083, 3.55, -7.877], [-1.541, 0.892, -7.855], [-6.15, 3.558, -7.85], [1.535, 4.438, -7.273], [-1.535, 4.442, -7.258], [0.004, 7.101, -7.256], [-0.003, 1.79, -7.254], [-3.082, 1.776, -7.25], [4.618, 4.44, -7.252], [-4.611, 4.445, -7.244], [-0.0, 1.783, -5.353], [1.537, 4.44, -5.362], [-4.612, 4.443, -5.349], [4.616, 4.44, -5.354], [-3.079, 1.776, -5.352], [-1.534, 4.44, -5.355], [0.002, 7.102, -5.356], [-6.152, 3.552, -4.725], [3.075, 3.555, -4.724], [-3.074, 3.552, -4.723], [-1.536, 6.215, -4.724], [-1.538, 0.89, -4.725], [0.002, 3.556, -4.723], [1.538, 6.214, -4.724], [-6.152, 3.552, -2.832], [3.076, 3.552, -2.832], [-3.076, 3.552, -2.832], [-1.538, 6.215, -2.832], [-1.538, 0.888, -2.832], [0.0, 3.552, -2.832], [1.538, 6.215, -2.832], [-4.614, 2.664, -2.209], [-3.076, 5.327, -2.209], [-1.538, 2.664, -2.209], [0.0, 5.327, -2.209], [0.0, 0.0, -2.209], [1.538, 2.664, -2.209], [3.076, 5.327, -2.209], [-4.614, 2.664, -0.315], [-3.076, 5.327, -0.315], [-1.538, 2.664, -0.315], [0.0, 5.327, -0.315], [0.0, 0.0, -0.315], [1.538, 2.664, -0.315], [3.076, 5.327, -0.315], [-6.152, 3.552, 0.315], [3.076, 3.552, 0.315], [-3.076, 3.552, 0.315], [-1.538, 6.215, 0.315], [-1.538, 0.888, 0.315], [0.0, 3.552, 0.315], [1.538, 6.215, 0.315], [-6.152, 3.552, 2.203], [3.076, 3.552, 2.203], [-3.076, 3.552, 2.203], [-1.538, 6.215, 2.203], [-1.538, 0.888, 2.203], [0.0, 3.552, 2.203], [1.538, 6.215, 2.203], [0.0, 1.776, 2.826], [1.538, 4.44, 2.826], [-4.614, 4.44, 2.826], [4.614, 4.44, 2.826], [-3.076, 1.776, 2.826], [-1.538, 4.44, 2.826], [0.0, 7.103, 2.826], [-0.003, 1.775, 4.731], [1.535, 4.434, 4.727], [-4.616, 4.439, 4.726], [4.614, 4.442, 4.732], [-3.073, 1.772, 4.731], [-1.537, 4.445, 4.728], [0.004, 7.103, 4.727], [-6.155, 3.551, 5.351], [3.075, 3.549, 5.351], [-3.074, 3.553, 5.341], [-1.535, 6.224, 5.353], [-1.536, 0.886, 5.369], [-0.007, 3.55, 5.354], [1.54, 6.206, 5.349], [-3.074, 3.554, 7.235], [3.075, 3.542, 7.252], [-6.156, 3.552, 7.253], [1.536, 6.195, 7.251], [-1.524, 6.232, 7.259], [-0.016, 3.552, 7.261], [-1.533, 0.88, 7.285], [-4.61, 2.654, 7.811], [-3.06, 5.333, 7.833], [1.528, 2.662, 7.848], [-0.009, 5.325, 7.859], [3.079, 5.305, 7.877], [-1.562, 2.661, 7.874], [0.015, 0.012, 7.914], [-4.588, 2.596, 9.697], [-3.005, 5.36, 9.735], [1.479, 2.687, 9.766], [-0.016, 5.298, 9.807], [3.056, 5.335, 9.808], [-1.557, 2.647, 9.811], [0.002, 0.028, 9.893], [1.532, 6.193, 10.343], [-3.13, 3.59, 10.366], [3.084, 3.466, 10.364], [-0.035, 3.537, 10.379], [-6.046, 3.568, 10.395], [-1.557, 0.899, 10.443], [-1.532, 6.239, 10.451], [-4.569, 4.406, 11.715], [0.217, 6.821, 12.389], [4.079, 4.71, 12.454], [-1.126, 3.118, 12.697], [-3.495, 1.574, 14.375], [0.092, 0.376, 14.432], [1.524, 4.621, 14.392], [-1.932, 5.823, 14.502], [-4.768, 4.485, 14.734], [0.266, 6.573, 16.596], [4.037, 5.08, 16.611], [-3.069, 2.666, 16.599], [0.456, 1.452, 16.63], [-2.354, 5.003, 16.826], [1.341, 3.736, 16.762], [-4.797, 4.496, 18.717], [-0.896, 3.177, 18.81], [2.489, 6.767, 18.736], [-1.387, 8.071, 18.75], [-2.422, 5.128, 20.618], [1.441, 3.739, 20.754], [-3.221, 2.807, 20.832], [0.616, 1.397, 20.9], [4.075, 5.236, 20.912], [0.259, 6.544, 20.91], [-4.775, 4.487, 23.028], [-0.934, 3.166, 23.049], [-2.101, 6.025, 22.922], [1.738, 4.673, 23.071], [0.242, 0.332, 23.189], [-3.607, 1.658, 23.074], [4.102, 5.149, 25.242], [0.171, 6.499, 25.261], [-2.497, 4.957, 25.174], [1.365, 3.409, 25.191]]}, "structure_relaxed_in_r2scan": {"lattice_angstrom": [[6.152, 5.327, 0.0], [-7.689, 2.664, 0.0], [-0.896, 3.092, 41.738]], "species": ["Ge", "Ge", "Yb", "Ge", "Yb", "Ge", "Yb", "Yb", "Ge", "Ge", "Ge", "Ge", "Si", "Si", "Si", "Si", "Si", "Si", "Si", "Si", "C", "C", "C", "C", "C", "C", "C", "Si", "Si", "Si", "Si", "Si", "Si", "Si", "C", "C", "C", "C", "C", "C", "C", "Si", "Si", "Si", "Si", "Si", "Si", "Si", "C", "C", "C", "C", "C", "C", "C", "Si", "Si", "Si", "Si", "Si", "Si", "Si", "C", "C", "C", "C", "C", "C", "C", "Si", "Si", "Si", "Si", "Si", "Si", "Si", "C", "C", "C", "C", "C", "C", "C", "Si", "Si", "Si", "Si", "Si", "Si", "Si", "C", "C", "C", "C", "C", "C", "C", "Si", "Si", "Si", "Si", "Si", "Si", "Si", "C", "C", "C", "C", "C", "C", "C", "Si", "Si", "Si", "Si", "Si", "Si", "Si", "C", "C", "C", "C", "C", "C", "C", "Si", "Si", "Si", "Si", "Si", "Si", "Si", "C", "C", "C", "C", "C", "C", "C", "Ge", "Yb", "Yb", "Yb", "Ge", "Ge", "Ge", "Ge", "Yb", "Yb", "Yb", "Ge", "Ge", "Ge", "Ge", "Yb", "Yb", "Ge", "Ge", "Ge", "Ge", "Ge", "Ge", "Yb", "Yb", "Yb", "Yb", "Ge", "Ge", "Ge", "Ge", "Yb", "Yb", "Ge", "Ge"], "cartesian_positions_angstrom": [[3.56, 4.309, -16.294], [-5.0, 4.41, -15.295], [-7.649, 2.796, -15.399], [-0.331, 5.296, -15.405], [2.239, 6.719, -15.155], [-1.26, 2.965, -15.124], [-2.814, 5.236, -13.582], [1.045, 3.156, -13.307], [-0.01, 6.128, -12.917], [-2.188, 2.307, -12.82], [3.528, 5.127, -12.822], [-4.771, 3.024, -12.743], [6.07, 5.392, -12.633], [-3.06, 5.33, -10.505], [-0.0, 5.366, -10.405], [3.12, 5.298, -10.397], [-1.564, 2.653, -10.361], [-4.624, 2.699, -10.332], [1.587, 2.658, -10.468], [0.017, 0.018, -10.325], [-0.007, 3.565, -9.858], [1.562, 6.215, -9.812], [-3.072, 3.562, -9.763], [-1.524, 6.222, -9.764], [3.104, 3.545, -9.765], [-1.531, 0.898, -9.735], [-6.143, 3.573, -9.722], [1.546, 6.217, -7.881], [0.002, 3.559, -7.901], [-1.531, 6.215, -7.875], [-3.07, 3.56, -7.867], [3.091, 3.547, -7.889], [-1.535, 0.895, -7.85], [-6.143, 3.564, -7.852], [1.542, 4.439, -7.276], [-1.529, 4.442, -7.255], [0.01, 7.105, -7.253], [0.004, 1.79, -7.254], [-3.076, 1.78, -7.249], [4.623, 4.442, -7.25], [-4.603, 4.445, -7.243], [0.002, 1.784, -5.352], [1.539, 4.44, -5.362], [-4.608, 4.443, -5.349], [4.618, 4.441, -5.353], [-3.076, 1.777, -5.351], [-1.533, 4.44, -5.353], [0.004, 7.103, -5.354], [-6.149, 3.553, -4.728], [3.078, 3.556, -4.728], [-3.072, 3.553, -4.724], [-1.535, 6.216, -4.726], [-1.535, 0.89, -4.727], [0.004, 3.555, -4.726], [1.54, 6.214, -4.727], [-6.152, 3.552, -2.832], [3.076, 3.552, -2.832], [-3.076, 3.552, -2.832], [-1.538, 6.215, -2.832], [-1.538, 0.888, -2.832], [0.0, 3.552, -2.832], [1.538, 6.215, -2.832], [-4.614, 2.664, -2.209], [-3.076, 5.327, -2.209], [-1.538, 2.664, -2.209], [0.0, 5.327, -2.209], [0.0, 0.0, -2.209], [1.538, 2.664, -2.209], [3.076, 5.327, -2.209], [-4.614, 2.664, -0.315], [-3.076, 5.327, -0.315], [-1.538, 2.664, -0.315], [0.0, 5.327, -0.315], [0.0, 0.0, -0.315], [1.538, 2.664, -0.315], [3.076, 5.327, -0.315], [-6.152, 3.552, 0.315], [3.076, 3.552, 0.315], [-3.076, 3.552, 0.315], [-1.538, 6.215, 0.315], [-1.538, 0.888, 0.315], [0.0, 3.552, 0.315], [1.538, 6.215, 0.315], [-6.152, 3.552, 2.203], [3.076, 3.552, 2.203], [-3.076, 3.552, 2.203], [-1.538, 6.215, 2.203], [-1.538, 0.888, 2.203], [0.0, 3.552, 2.203], [1.538, 6.215, 2.203], [0.0, 1.776, 2.826], [1.538, 4.44, 2.826], [-4.614, 4.44, 2.826], [4.614, 4.44, 2.826], [-3.076, 1.776, 2.826], [-1.538, 4.44, 2.826], [0.0, 7.103, 2.826], [-0.004, 1.776, 4.731], [1.537, 4.436, 4.728], [-4.616, 4.441, 4.727], [4.613, 4.44, 4.731], [-3.075, 1.773, 4.732], [-1.536, 4.446, 4.728], [0.003, 7.104, 4.729], [-6.156, 3.554, 5.357], [3.074, 3.55, 5.36], [-3.074, 3.555, 5.345], [-1.535, 6.225, 5.359], [-1.538, 0.884, 5.373], [-0.004, 3.552, 5.359], [1.54, 6.207, 5.356], [-3.075, 3.558, 7.232], [3.074, 3.548, 7.26], [-6.156, 3.557, 7.257], [1.534, 6.2, 7.254], [-1.525, 6.232, 7.26], [-0.014, 3.555, 7.259], [-1.538, 0.88, 7.28], [-4.607, 2.658, 7.826], [-3.059, 5.336, 7.851], [1.527, 2.668, 7.871], [-0.011, 5.328, 7.879], [3.077, 5.31, 7.898], [-1.563, 2.663, 7.874], [0.012, 0.014, 7.927], [-4.581, 2.615, 9.698], [-3.018, 5.356, 9.738], [1.476, 2.686, 9.777], [-0.021, 5.286, 9.808], [3.034, 5.352, 9.816], [-1.558, 2.636, 9.773], [-0.008, 0.038, 9.884], [1.517, 6.208, 10.376], [-3.122, 3.595, 10.41], [3.082, 3.478, 10.404], [-0.048, 3.527, 10.415], [-6.048, 3.563, 10.419], [-1.567, 0.909, 10.481], [-1.543, 6.245, 10.491], [-4.601, 4.417, 11.737], [0.17, 6.885, 12.22], [4.174, 4.665, 12.307], [-1.367, 3.191, 12.477], [-3.531, 1.582, 14.228], [0.135, 0.341, 14.285], [1.6, 4.632, 14.287], [-1.972, 5.832, 14.418], [-4.764, 4.518, 14.684], [0.246, 6.512, 16.399], [4.058, 5.123, 16.386], [-3.178, 2.662, 16.463], [0.523, 1.393, 16.473], [-2.381, 5.059, 16.776], [1.395, 3.771, 16.7], [-4.826, 4.366, 18.452], [-0.957, 3.058, 18.488], [2.421, 6.577, 18.505], [-1.42, 7.946, 18.51], [-2.381, 5.216, 20.016], [1.485, 3.862, 20.082], [-3.206, 2.806, 20.496], [0.624, 1.45, 20.52], [4.112, 5.278, 20.624], [0.256, 6.607, 20.64], [-4.736, 4.545, 22.381], [-0.928, 3.237, 22.427], [-2.099, 6.06, 22.43], [1.749, 4.708, 22.474], [0.289, 0.465, 22.871], [-3.575, 1.732, 22.857], [4.042, 4.966, 24.487], [0.097, 6.316, 24.501], [-2.618, 4.66, 24.504], [1.334, 3.248, 24.477]]}}, {"contact_face": "(11-21)", "contact_strains_percent": [3.4, -1.6], "area_angstrom2": 65.5, "formula": "C72Ge22Si72Yb15", "electron_barrier_eV": 2.67, "hole_barrier_eV": 0.47, "interface_energy_J_per_m2": 1.9, "rough_electron_barrier_at_the_opposite_face_eV": 1.25, "k_mesh": [4, 4, 1], "largest_force_eV_per_angstrom": 0.057, "relaxation_settled": true, "thickest_mixed_layer_angstrom": 0.0, "contact_atoms": 37, "contact_atoms_over_3.6_angstrom_from_the_semiconductors": 23, "structure_from_the_learned_potential": {"lattice_angstrom": [[6.152, 5.327, 0.0], [-6.152, 5.327, 0.0], [-1.975, 0.737, 36.516]], "species": ["Yb", "Yb", "Yb", "Ge", "Ge", "Yb", "Yb", "Yb", "Ge", "Ge", "Ge", "Ge", "Si", "Si", "Si", "Si", "Si", "Si", "Si", "Si", "C", "C", "C", "C", "C", "C", "C", "C", "Si", "Si", "Si", "Si", "Si", "Si", "Si", "Si", "C", "C", "C", "C", "C", "C", "C", "C", "Si", "Si", "Si", "Si", "Si", "Si", "Si", "Si", "C", "C", "C", "C", "C", "C", "C", "C", "Si", "Si", "Si", "Si", "Si", "Si", "Si", "Si", "C", "C", "C", "C", "C", "C", "C", "C", "Si", "Si", "Si", "Si", "Si", "Si", "Si", "Si", "C", "C", "C", "C", "C", "C", "C", "C", "Si", "Si", "Si", "Si", "Si", "Si", "Si", "Si", "C", "C", "C", "C", "C", "C", "C", "C", "Si", "Si", "Si", "Si", "Si", "Si", "Si", "Si", "C", "C", "C", "C", "C", "C", "C", "C", "Si", "Si", "Si", "Si", "Si", "Si", "Si", "Si", "C", "C", "C", "C", "C", "C", "C", "C", "Si", "Si", "Si", "Si", "Si", "Si", "Si", "Si", "C", "C", "C", "C", "C", "C", "C", "C", "Ge", "Ge", "Ge", "Ge", "Yb", "Yb", "Yb", "Yb", "Yb", "Yb", "Ge", "Ge", "Ge", "Ge", "Ge", "Ge", "Ge", "Yb", "Yb", "Yb", "Ge", "Ge", "Ge", "Ge", "Ge"], "cartesian_positions_angstrom": [[-1.078, 3.968, -15.759], [0.942, 9.243, -15.658], [3.027, 3.93, -15.537], [3.07, 7.075, -15.177], [0.895, 1.728, -15.172], [-3.012, 6.073, -13.276], [1.084, 6.255, -13.025], [4.979, 6.192, -12.988], [1.366, 3.178, -12.919], [-1.28, 8.414, -12.914], [-1.015, 4.028, -12.504], [1.054, 9.385, -12.469], [3.062, 5.315, -10.55], [-1.524, 8.018, -10.446], [1.536, 2.661, -10.4], [-1.51, 2.748, -10.382], [1.516, 8.078, -10.371], [-0.085, 5.258, -10.359], [-6.059, 5.258, -10.357], [-3.075, 5.327, -10.38], [4.639, 6.218, -9.932], [1.506, 6.225, -9.913], [3.076, 3.567, -9.811], [-1.548, 6.238, -9.753], [-4.599, 6.227, -9.732], [-3.069, 3.555, -9.729], [0.028, 3.53, -9.673], [-0.023, 8.865, -9.666], [1.528, 6.216, -7.926], [4.621, 6.214, -7.932], [3.076, 3.561, -7.902], [-1.542, 6.225, -7.864], [-3.073, 3.557, -7.852], [-4.607, 6.221, -7.849], [0.008, 3.547, -7.82], [-0.005, 8.875, -7.82], [3.076, 7.09, -7.3], [4.604, 4.455, -7.268], [1.547, 4.454, -7.267], [-0.01, 1.764, -7.249], [0.007, 7.093, -7.248], [-3.074, 7.12, -7.25], [-1.539, 4.448, -7.242], [-4.61, 4.444, -7.237], [-0.005, 1.771, -5.348], [1.544, 4.448, -5.358], [-4.611, 4.442, -5.343], [-3.074, 7.113, -5.351], [4.608, 4.448, -5.359], [3.076, 7.096, -5.37], [-1.539, 4.443, -5.346], [0.004, 7.098, -5.349], [-4.612, 6.219, -4.722], [3.076, 3.558, -4.725], [-3.075, 3.545, -4.728], [-1.539, 6.218, -4.721], [-0.004, 8.881, -4.729], [4.609, 6.217, -4.724], [0.004, 3.553, -4.73], [1.542, 6.217, -4.725], [-4.614, 6.215, -2.832], [3.076, 3.552, -2.832], [-3.076, 3.552, -2.832], [-1.538, 6.215, -2.832], [0.0, 8.879, -2.832], [4.614, 6.215, -2.832], [0.0, 3.552, -2.832], [1.538, 6.215, -2.832], [-3.076, 5.327, -2.209], [-1.538, 7.991, -2.209], [-1.538, 2.664, -2.209], [0.0, 5.327, -2.209], [1.538, 7.991, -2.209], [0.0, 0.0, -2.209], [1.538, 2.664, -2.209], [3.076, 5.327, -2.209], [-3.076, 5.327, -0.315], [-1.538, 7.991, -0.315], [-1.538, 2.664, -0.315], [0.0, 5.327, -0.315], [1.538, 7.991, -0.315], [0.0, 0.0, -0.315], [1.538, 2.664, -0.315], [3.076, 5.327, -0.315], [-4.614, 6.215, 0.315], [3.076, 3.552, 0.315], [-3.076, 3.552, 0.315], [-1.538, 6.215, 0.315], [0.0, 8.879, 0.315], [4.614, 6.215, 0.315], [0.0, 3.552, 0.315], [1.538, 6.215, 0.315], [-4.614, 6.215, 2.203], [3.076, 3.552, 2.203], [-3.076, 3.552, 2.203], [-1.538, 6.215, 2.203], [0.0, 8.879, 2.203], [4.614, 6.215, 2.203], [0.0, 3.552, 2.203], [1.538, 6.215, 2.203], [0.0, 1.776, 2.826], [1.538, 4.44, 2.826], [-4.614, 4.44, 2.826], [-3.076, 7.103, 2.826], [4.614, 4.44, 2.826], [3.076, 7.103, 2.826], [-1.538, 4.44, 2.826], [0.0, 7.103, 2.826], [-0.004, 1.776, 4.73], [1.537, 4.44, 4.73], [-4.613, 4.438, 4.73], [-3.076, 7.107, 4.729], [4.614, 4.44, 4.73], [3.075, 7.104, 4.731], [-1.539, 4.438, 4.73], [0.004, 7.103, 4.73], [-4.615, 6.216, 5.345], [3.075, 3.557, 5.359], [-3.076, 3.552, 5.354], [-1.538, 6.216, 5.346], [-0.002, 8.878, 5.354], [4.608, 6.212, 5.356], [0.0, 3.551, 5.354], [1.542, 6.212, 5.356], [-4.614, 6.212, 7.243], [-1.539, 6.212, 7.243], [4.604, 6.214, 7.264], [3.074, 3.559, 7.267], [1.545, 6.214, 7.264], [-0.002, 8.872, 7.262], [-0.0, 3.545, 7.263], [-3.076, 3.545, 7.266], [-0.004, 0.005, 7.851], [1.548, 2.652, 7.855], [0.003, 5.332, 7.853], [-1.55, 7.98, 7.855], [-1.536, 2.654, 7.85], [1.534, 7.982, 7.851], [-3.076, 5.336, 7.856], [3.074, 5.326, 7.923], [-0.017, 10.622, 9.768], [1.552, 2.667, 9.768], [-1.555, 7.994, 9.767], [0.015, 5.294, 9.772], [-3.077, 5.291, 9.778], [-1.53, 2.69, 9.791], [1.53, 8.018, 9.792], [3.076, 5.302, 9.896], [0.014, 3.543, 10.316], [-0.014, 8.871, 10.314], [-4.626, 6.193, 10.376], [-1.53, 6.193, 10.378], [-3.076, 3.546, 10.289], [4.626, 6.236, 10.413], [1.524, 6.238, 10.417], [3.075, 3.526, 10.48], [-4.887, 5.859, 12.331], [-1.27, 5.866, 12.337], [-1.196, 1.046, 12.494], [1.193, 6.369, 12.496], [1.124, 3.479, 12.566], [-1.126, 8.811, 12.557], [-3.066, 3.533, 12.734], [3.084, 5.644, 15.149], [-0.951, 5.627, 15.313], [-5.184, 5.633, 15.299], [-1.162, 8.624, 15.668], [1.181, 3.304, 15.696], [-1.035, 2.553, 14.781], [1.048, 7.87, 14.765], [-3.08, 3.49, 15.906], [4.946, 4.824, 17.645], [1.226, 4.829, 17.698], [3.1, 2.423, 18.044], [-1.011, 2.493, 18.036], [1.01, 7.816, 18.052], [-1.051, 5.456, 18.45], [-5.078, 5.458, 18.418], [3.085, 6.834, 20.183], [-1.059, 6.982, 20.392], [1.086, 1.686, 20.317]]}, "structure_relaxed_in_r2scan": {"lattice_angstrom": [[6.152, 5.327, 0.0], [-6.152, 5.327, 0.0], [-1.955, 0.738, 35.731]], "species": ["Yb", "Yb", "Yb", "Ge", "Ge", "Yb", "Yb", "Yb", "Ge", "Ge", "Ge", "Ge", "Si", "Si", "Si", "Si", "Si", "Si", "Si", "Si", "C", "C", "C", "C", "C", "C", "C", "C", "Si", "Si", "Si", "Si", "Si", "Si", "Si", "Si", "C", "C", "C", "C", "C", "C", "C", "C", "Si", "Si", "Si", "Si", "Si", "Si", "Si", "Si", "C", "C", "C", "C", "C", "C", "C", "C", "Si", "Si", "Si", "Si", "Si", "Si", "Si", "Si", "C", "C", "C", "C", "C", "C", "C", "C", "Si", "Si", "Si", "Si", "Si", "Si", "Si", "Si", "C", "C", "C", "C", "C", "C", "C", "C", "Si", "Si", "Si", "Si", "Si", "Si", "Si", "Si", "C", "C", "C", "C", "C", "C", "C", "C", "Si", "Si", "Si", "Si", "Si", "Si", "Si", "Si", "C", "C", "C", "C", "C", "C", "C", "C", "Si", "Si", "Si", "Si", "Si", "Si", "Si", "Si", "C", "C", "C", "C", "C", "C", "C", "C", "Si", "Si", "Si", "Si", "Si", "Si", "Si", "Si", "C", "C", "C", "C", "C", "C", "C", "C", "Ge", "Ge", "Ge", "Ge", "Yb", "Yb", "Yb", "Yb", "Yb", "Yb", "Ge", "Ge", "Ge", "Ge", "Ge", "Ge", "Ge", "Yb", "Yb", "Yb", "Ge", "Ge", "Ge", "Ge", "Ge"], "cartesian_positions_angstrom": [[-1.11, 3.865, -15.569], [0.985, 9.203, -15.429], [2.93, 3.883, -15.285], [3.058, 7.035, -14.945], [0.841, 1.631, -14.968], [-3.003, 6.15, -13.122], [1.14, 6.243, -12.812], [4.948, 6.146, -12.843], [1.284, 3.18, -12.867], [-1.204, 8.407, -12.9], [-1.078, 4.043, -12.516], [1.127, 9.39, -12.472], [3.07, 5.313, -10.583], [-1.518, 8.014, -10.431], [1.533, 2.652, -10.386], [-1.526, 2.748, -10.393], [1.527, 8.082, -10.372], [-0.092, 5.263, -10.362], [-6.052, 5.258, -10.361], [-3.074, 5.314, -10.387], [4.646, 6.217, -9.944], [1.508, 6.224, -9.93], [3.075, 3.563, -9.817], [-1.548, 6.234, -9.748], [-4.599, 6.221, -9.73], [-3.07, 3.551, -9.717], [0.022, 3.529, -9.684], [-0.017, 8.864, -9.666], [1.524, 6.216, -7.93], [4.626, 6.213, -7.933], [3.076, 3.562, -7.907], [-1.542, 6.226, -7.862], [-3.073, 3.556, -7.851], [-4.606, 6.221, -7.848], [0.008, 3.545, -7.828], [-0.006, 8.874, -7.822], [3.077, 7.087, -7.303], [4.605, 4.454, -7.269], [1.546, 4.453, -7.27], [-0.007, 1.766, -7.247], [0.007, 7.094, -7.244], [-3.073, 7.121, -7.247], [-1.536, 4.445, -7.24], [-4.611, 4.443, -7.233], [-0.006, 1.771, -5.349], [1.543, 4.448, -5.36], [-4.611, 4.442, -5.343], [-3.074, 7.112, -5.35], [4.608, 4.449, -5.359], [3.077, 7.095, -5.37], [-1.538, 4.444, -5.347], [0.006, 7.098, -5.348], [-4.613, 6.219, -4.724], [3.076, 3.558, -4.729], [-3.074, 3.546, -4.732], [-1.538, 6.218, -4.724], [-0.004, 8.881, -4.732], [4.61, 6.217, -4.728], [0.004, 3.553, -4.733], [1.542, 6.217, -4.728], [-4.614, 6.215, -2.832], [3.076, 3.552, -2.832], [-3.076, 3.552, -2.832], [-1.538, 6.215, -2.832], [0.0, 8.879, -2.832], [4.614, 6.215, -2.832], [0.0, 3.552, -2.832], [1.538, 6.215, -2.832], [-3.076, 5.327, -2.209], [-1.538, 7.991, -2.209], [-1.538, 2.664, -2.209], [0.0, 5.327, -2.209], [1.538, 7.991, -2.209], [0.0, 0.0, -2.209], [1.538, 2.664, -2.209], [3.076, 5.327, -2.209], [-3.076, 5.327, -0.315], [-1.538, 7.991, -0.315], [-1.538, 2.664, -0.315], [0.0, 5.327, -0.315], [1.538, 7.991, -0.315], [0.0, 0.0, -0.315], [1.538, 2.664, -0.315], [3.076, 5.327, -0.315], [-4.614, 6.215, 0.315], [3.076, 3.552, 0.315], [-3.076, 3.552, 0.315], [-1.538, 6.215, 0.315], [0.0, 8.879, 0.315], [4.614, 6.215, 0.315], [0.0, 3.552, 0.315], [1.538, 6.215, 0.315], [-4.614, 6.215, 2.203], [3.076, 3.552, 2.203], [-3.076, 3.552, 2.203], [-1.538, 6.215, 2.203], [0.0, 8.879, 2.203], [4.614, 6.215, 2.203], [0.0, 3.552, 2.203], [1.538, 6.215, 2.203], [0.0, 1.776, 2.826], [1.538, 4.44, 2.826], [-4.614, 4.44, 2.826], [-3.076, 7.103, 2.826], [4.614, 4.44, 2.826], [3.076, 7.103, 2.826], [-1.538, 4.44, 2.826], [0.0, 7.103, 2.826], [-0.004, 1.775, 4.73], [1.537, 4.441, 4.728], [-4.612, 4.438, 4.728], [-3.075, 7.106, 4.728], [4.615, 4.44, 4.728], [3.076, 7.103, 4.729], [-1.538, 4.437, 4.728], [0.004, 7.102, 4.73], [-4.614, 6.216, 5.347], [3.076, 3.558, 5.357], [-3.076, 3.551, 5.356], [-1.536, 6.215, 5.346], [0.001, 8.878, 5.355], [4.608, 6.211, 5.358], [0.0, 3.551, 5.355], [1.544, 6.212, 5.359], [-4.611, 6.212, 7.238], [-1.539, 6.211, 7.238], [4.607, 6.216, 7.262], [3.077, 3.563, 7.256], [1.546, 6.217, 7.263], [0.003, 8.873, 7.254], [-0.002, 3.546, 7.255], [-3.075, 3.542, 7.26], [-0.004, 0.005, 7.856], [1.549, 2.66, 7.853], [0.006, 5.332, 7.858], [-1.548, 7.986, 7.852], [-1.533, 2.654, 7.871], [1.535, 7.982, 7.87], [-3.075, 5.331, 7.852], [3.076, 5.329, 7.933], [-0.007, 10.62, 9.754], [1.558, 2.66, 9.743], [-1.556, 7.987, 9.742], [0.01, 5.293, 9.757], [-3.074, 5.281, 9.753], [-1.532, 2.69, 9.797], [1.534, 8.018, 9.797], [3.077, 5.3, 9.896], [0.016, 3.542, 10.351], [-0.015, 8.87, 10.346], [-4.618, 6.19, 10.342], [-1.531, 6.191, 10.347], [-3.075, 3.548, 10.338], [4.637, 6.231, 10.437], [1.519, 6.232, 10.438], [3.077, 3.519, 10.508], [-4.8, 5.906, 12.278], [-1.339, 5.909, 12.288], [-1.19, 1.042, 12.49], [1.199, 6.367, 12.492], [1.174, 3.51, 12.414], [-1.168, 8.839, 12.405], [-3.068, 3.577, 12.675], [3.073, 5.753, 15.009], [-0.721, 5.626, 15.003], [-5.441, 5.628, 14.972], [-1.269, 8.541, 15.368], [1.265, 3.233, 15.398], [-1.1, 2.695, 14.638], [1.106, 8.022, 14.63], [-3.081, 3.884, 16.041], [4.912, 4.794, 17.312], [1.272, 4.799, 17.377], [3.094, 2.347, 17.629], [-0.891, 2.437, 17.666], [0.864, 7.752, 17.672], [-1.102, 5.363, 17.995], [-5.013, 5.356, 17.928], [3.046, 6.632, 19.564], [-1.132, 6.944, 19.952], [1.125, 1.644, 19.813]]}}], "notes_on_the_results": {"notes": ["the relaxation of cell 1 stopped before it had settled, so those values aren't a fully relaxed interface's", "at hole barriers under 0.48 eV the Fermi level is inside r²SCAN's own valence band, whose holes may hold the barrier up", "the search could add or remove atoms at the chemical potentials given, as if from a reservoir, and the interface energy includes what that gained; had the two crystals been their only source, with pure elements left over, the same cells would give 2.13 J/m², or less if those elements reacted in turn", "the learned potential has this contact's own cell up to 6% from r²SCAN's, so its choice of cells, and the strain energy that the interface energy rests on, are less sure"]}, "run_times": ["structure search with the learned potential PET-MAD, 2 runs (174 to 181 atoms): 543 to 872 s each on 16 vCPUs (AMD EPYC, Intel Xeon).", "r²SCAN relaxation in our DFT code, 2 runs (174 to 181 atoms): 2,945 to 5,206 s each on 16 vCPUs (AMD EPYC).", "r²SCAN single point in our DFT code, 2 runs (174 to 181 atoms): 1,769 to 2,830 s each on 16 vCPUs (AMD EPYC)."]}